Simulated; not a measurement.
{"formula": "La4GaSn3", "space_group": "Pmm2", "property": "orbital make-up of the electronic states", "method": {"name": "r²SCAN, with Löwdin's projections of the states", "program": "our DFT code", "known_error": "In our tests on 61 crystals, our DFT code and VASP agreed within 0.05 eV on a centre and 1 point on a share nine times in ten, but another choice of orbitals often changes a share by 10 to 60% of itself, and typically moves a centre by 0.1 eV, or by 0.3 for an early metal's d and 0.7 for a metal's p."}, "notes": ["Our DFT code projects the states on free atoms' orbitals, made orthogonal by Löwdin's method, and our own script averages over energy, so counts and shares are approximate.", "A shell's centre is the mean energy of the middle 80% of its filled states, over all its element's atoms, and its marks are the means around their 10% and 90% points. Its count includes its share of the bonds, so a formally empty shell has one too.", "Energies are from the Fermi level, and states are counted down to −12 eV, or −17 for La 5d, Ga 4s, Ga 4p, Sn 5s and Sn 5p. A shell may have gaps between its marks, so its centre is a mean and needn't be a level. Weight in a distant band can pull a mark far out, and the centre too.", "Densities of states are of both spins, and are converged to about 5%, except beside narrow peaks and in dips. Those at the Fermi level are averaged over about 0.1 eV, so beside a steep edge they take in its tail.", "The rest of the states lies in shells that aren't named, such as most elements' outer s, or in no orbital, as between the atoms. Most metals' empty p shells aren't projected on, so their neighbours' counts and shares take in part of that weight.", "The d shell of La is wide enough to take in part of the neighbours' states, so its weight in the filled states and at the Fermi level can be too high.", "The f shell of La is empty in the free atom, so its count is mixed in from other states, and its weight in the filled states and at the Fermi level depends much on the projection.", "These states are calculated without spin–orbit coupling, which would split Sn 5p.", "The remaining notes are on the crystal's structure and ground state.", "r²SCAN can give a metal moments that are too large, or that the real one lacks, and can choose the wrong order."], "values": {"filled_shells": {"La 5d": {"electrons_per_atom": 2.1, "centre_eV": -1.63, "lower_mark_eV": -5.7, "upper_mark_eV": -0.3}, "La 4f": {"electrons_per_atom": 0.1, "centre_eV": -1.36, "lower_mark_eV": -4.2, "upper_mark_eV": -0.2}, "Ga 4s": {"electrons_per_atom": 1.2, "centre_eV": -5.87, "lower_mark_eV": -8.2, "upper_mark_eV": -3.3}, "Ga 4p": {"electrons_per_atom": 2.2, "centre_eV": -1.61, "lower_mark_eV": -5.1, "upper_mark_eV": -0.5}, "Sn 5s": {"electrons_per_atom": 1.3, "centre_eV": -7.35, "lower_mark_eV": -8.8, "upper_mark_eV": -4.8}, "Sn 5p": {"electrons_per_atom": 2.8, "centre_eV": -2.1, "lower_mark_eV": -4.6, "upper_mark_eV": -1.0}}, "states_at_the_fermi_level_per_eV_per_atom": 0.5, "mean_states_per_eV_per_atom_in_ranges_from_the_fermi_level": {"−1.5 to 0 eV": 0.73, "−0.3 to 0 eV": 0.47, "0 to 0.3 eV": 0.67, "0 to 1.5 eV": 0.86}, "shares_at_the_fermi_level_percent": {"La 5d": 69, "Sn 5p": 15, "La 4f": 5, "Ga 4p": 5, "Sn 5s": 1, "the rest": 4}, "states_at_the_fermi_level_per_eV_per_atom_of_its_element": {"La 5d": 0.7, "La 4f": 0.055, "Ga 4s": 0.01, "Ga 4p": 0.19, "Sn 5s": 0.009, "Sn 5p": 0.2}}, "structure": {"cell": {"a": 4.417, "b": 4.758, "c": 11.93}, "sites": [["La", "1a", 0, 0, 0], ["La", "1b", 0, 0.5, 0.488], ["La", "1c", 0.5, 0, 0.7121], ["La", "1d", 0.5, 0.5, 0.2173], ["Ga", "1a", 0, 0, 0.2751], ["Sn", "1b", 0, 0.5, 0.7688], ["Sn", "1c", 0.5, 0, 0.4249], ["Sn", "1d", 0.5, 0.5, 0.9377]], "relaxed_in": "r²SCAN", "starting_structure": "a calculated one from the Alexandria database"}, "ground_state": {"method": "r²SCAN", "program": "our DFT code", "energy_above_hull_meV_per_atom": 33, "magnetic_order": "antiferromagnetic"}, "notes_on_the_results": {"notes": ["Within 1.5 eV of the Fermi level the density of states, per eV and atom and averaged over about 0.1 eV, is highest (2.06) at the upper end of that range. Within 1.5 eV of the Fermi level it is lowest (0.46) at −0.15 eV."]}, "run_times": {"this_property": ["Our DFT code, r²SCAN single point with density of states (16 atoms, 192 k-points, 630-point k-mesh for the density of states, spin-polarised): 3.8 min on 16 vCPUs (AMD EPYC)."]}}